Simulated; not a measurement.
{"property": "capture of carriers at a defect's level", "host": "α-Al₂O₃", "formula": "Al2O3", "space_group": "R-3c", "defect": "a vacancy of Al next to a vacancy of O", "symbol": "v_Al–v_O", "level": "(0/-1)", "series": ["Capture at the levels of v_Al–v_O in α-Al₂O₃", "Capture at the (0/-1) level of v_Al in α-Al₂O₃, alone and with a neighbouring defect", "Capture at the (0/-1) level of v_O in α-Al₂O₃, alone and with a neighbouring defect"], "method": "Every value is calculated by DFT, and not measured, in our plane-wave PAW DFT code. Each is under its method's name: the screened hybrid HSE06; DD-r²SCAN, which is r²SCAN with a share of 1/ε∞ = 0.322 of unscreened exact exchange; the middle-range hybrid HISS; or plain r²SCAN, whose gap is too narrow. The cell has 190 sites, on r²SCAN's lattice, with one mean-value k-point and smooth cutoffs centred on 510 eV (HSE06 and HISS) and 540 eV (DD-r²SCAN and r²SCAN). Each charge's start came from a search of many sites, shapes and spins in r²SCAN and HSE06, on an earlier build, or from further HSE06 relaxations that bettered it. HSE06 relaxed those starts. To find two states that a downhill path joins, one charge's structure is then given the other charge and relaxed. Each method relaxed both states at those spins, and followed each along the line through the minima, with closed shells kept unpolarised. Lower electronic states were searched for at both minima's structures, and not at the other points. The points take a looser SCF tolerance than the default, which moved a test's energy by under 0.2 meV. Where the carrier leaves its orbital on the defect, the difference of the two curves is extended as a straight line. Levels have Kumagai and Oba's correction (Phys. Rev. B 89, 195205), and count from that method's own band edges. The ions beyond the cell are added, as a second vibration that a point charge displaces, to the relaxation energies, Huang–Rhys factors, light, barriers and cross-sections. Cross-sections follow Alkauskas, Yan and Van de Walle (Phys. Rev. B 90, 075202), on each method's anharmonic curves. All take HSE06's electron–phonon coupling with the bands within 26 meV of the edge, uncorrected for the cell's charge, and a point charge's Sommerfeld factor at HSE06's harmonic mean mass. That analysis is by our own code. There is no spin–orbit coupling, dispersion term, vibrational entropy or narrowing of the gap by vibrations.", "lab_check": {"result": "This kind missed most of the marks that were set before it was compared with measurements. Only its levels passed. The figures are HSE06's, mostly for Si, Ge and GaN, and no gate oxide or silicon nitride was checked.", "levels": "Passed in HSE06 and DD-r²SCAN, and missed in the other two. 55 of 57 were found, and missed by 0.13 eV on average (10% of the gap), and by up to 0.67. DD-r²SCAN's missed by 0.13, HISS's by 0.18 and r²SCAN's by 0.28. Differences within a host missed by 0.14 eV, which is 90% of their mean size, though those over 0.2 eV had the right sign in 93% of pairs. The only three in oxides (Ga₂O₃ and ZnO) were all about 0.4 eV too shallow (34 to 71% of their depth). HSE06's gaps of GaN and AlN are 8% too narrow, and the other hybrids' 5 to 16% too wide. Oxides' gaps may be further off.", "relaxation_energies": "Missed. 20 were too large by 0.17 eV on average (53% of the measured mean), as an offset and not a factor, and the other hybrids' were larger still. In GaN about 0.07 eV of that comes from how the measured ones are defined. Changes within a host were good to 28%, and those over 0.1 eV had the right sign in 96% of pairs. Ten phonon energies were 37% too low, largely as they leave out the ions beyond the cell.", "light": "Missed. All 16 energies were too low, by 0.45 eV on average (17%; DD-r²SCAN's missed by 12% and HISS's by 11%) and by up to 1.3 in ZnO, though changes over 0.2 eV within a host all had the right sign. Ten widths in GaN were within 11% on average, but their order was unreliable.", "cross_sections": "Missed badly. 30 of 44 got a value. The 16 that release under three times their relaxation energy were off by a median factor of 10, and by up to 10⁵. The other 14 were off by a median factor of about 6,000, and by up to 10¹⁰ or more, nearly all too low, as were all 7 at attractive centres.", "barriers": "Missed. The cross-sections' own had a value for only 11, which missed by 0.02 eV on average, or as much as their size. Of the 16 classical barriers on the curves, 8 were under 0.1 eV, and the rest were 0.12 to 2.3 eV. So a high barrier or a small cross-section here doesn't show that the real capture is slow."}, "known_error": "A random sample, of 69 levels of 25 defects, was repeated in HSE06 in a cell about twice as large, at one k-point. In gaps over 2 eV the levels moved by 0.3% of the gap on average, the relaxation energies by 1.5% of their mean and the barriers by 5% of theirs. In narrower gaps those were 1.3%, 7% and 27%, the last mostly in a few cases. Cross-sections typically moved under twofold, but at worst by over 10⁵ (in Ge). By the later, fuller set of those repeats, about one in nine distances between the minima, and one in seven Huang–Rhys factors, moved by 10% or more. Searching 26 crossings in all coordinates changed their barriers by about 20% of their mean, and lowered 5 by over 0.1 eV. In a small cell, VASP's HSE06 repeated 172 sums of the two relaxation energies to 0.3% of their mean in the wider gaps, and to 0.5% in the narrower. In one more it ended in another electronic state, and was 55% higher. A barrier that rests on an extended curve is rough. Searching 61 defects again, with three times the random moves, found a lower state at 7 of their 183 stable charges (4%).", "definitions": "Q is the mass-weighted distance along the straight line from the higher charge's minimum (x = 0) to the lower's (x = 1). A charge's relaxation energy is its energy at the other's structure above its own minimum. Its phonon energy is from the cell's curvature along Q about that minimum, and its Huang–Rhys factor counts the phonons in its relaxation. A barrier on the curves is the least classical energy at which the two states meet, with the carrier at its band's edge. Tunnelling or a crossing off the line can make a real activation energy far lower, and a repulsive centre's field adds to it. Marcus's is (released − λ)²/4λ, for the mean relaxation energy λ, where the two are within twofold. A capture is inverted if it releases more than the final charge's relaxation energy. Light's energies are vertical ones, between the level and that band's edge. They're given where they lie in the gap and both charges keep the carrier on the defect, and don't show that it glows. A width is at half height, for a Gaussian. It takes one vibration along the line for all those in the cell, and so is narrower than they would give wherever soft and stiff ones both take part. A cross-section is for direct capture by many phonons alone, into one final structure, and is the coefficient over √(3kT/m), with the density-of-states mass. It leaves out capture through excited or hydrogen-like states, other vibrations, Auger capture and light, so a real one can be far larger. The carrier is taken to be in its band, though many oxides trap holes by themselves. A host's atom between the sites, with an empty site beside it, has sometimes just swung aside by about 1 Å, with its bonds whole. A small v is a vacancy.", "notes_with_values_in_HSE06_unless_they_name_another_method": ["Some of these results are doubtful; see the notes after them."], "band_gap_eV": {"HSE06": 8.11, "DD-r²SCAN": 10.15, "HISS": 9.45, "r²SCAN": 7.15}, "level_above_valence_band_eV": {"HSE06": 1.65, "DD-r²SCAN": 2.73, "HISS": 2.19, "r²SCAN": 1.04}, "distance_between_the_minima_u½Å": {"HSE06": 1.47, "DD-r²SCAN": 1.55, "HISS": 1.55, "r²SCAN": 0.92}, "longest_move_of_an_atom_Å": {"HSE06": 0.15, "DD-r²SCAN": 0.17, "HISS": 0.17, "r²SCAN": 0.07}, "part_of_each_relaxation_energy_from_ions_beyond_the_cell_eV": 0.39, "states": [{"charge": 0, "net_spin_μB": 1, "structure_in_HSE06": "A 6-fold site of Al is empty. A 4-fold site of O is empty. The two empty sites are 1.86 Å apart.", "relaxation_energy_eV": {"HSE06": 1.1, "DD-r²SCAN": 1.56, "HISS": 1.54, "r²SCAN": 0.72}, "phonon_energy_meV": {"HSE06": 62, "DD-r²SCAN": 66, "HISS": 66, "r²SCAN": 61}, "Huang_Rhys_factor": {"HSE06": 15.0, "DD-r²SCAN": 21.0, "HISS": 21.0, "r²SCAN": 9.0}}, {"charge": -1, "net_spin_μB": 0, "structure_in_HSE06": "A 6-fold site of Al is empty. A 4-fold site of O is empty. The two empty sites are 1.86 Å apart.", "relaxation_energy_eV": {"HSE06": 1.56, "DD-r²SCAN": 1.72, "HISS": 1.72, "r²SCAN": 0.89}, "phonon_energy_meV": {"HSE06": 68, "DD-r²SCAN": 70, "HISS": 70, "r²SCAN": 71}, "Huang_Rhys_factor": {"HSE06": 21.0, "DD-r²SCAN": 23.0, "HISS": 23.0, "r²SCAN": 11.0}}], "electron_capture": {"reaction": "v_Al–v_O(0) + e⁻ → v_Al–v_O(-1)", "centre": "neutral", "energy_released_eV": {"HSE06": 6.47, "DD-r²SCAN": 7.42, "HISS": 7.26, "r²SCAN": 6.11}, "barrier_on_the_curves_eV": {"HSE06": "over 2.5", "DD-r²SCAN": "over 2.5", "HISS": "over 2.5", "r²SCAN": "over 2.5"}, "Marcus's_barrier_eV": {"HSE06": "over 2.5", "DD-r²SCAN": "over 2.5", "HISS": "over 2.5", "r²SCAN": "over 2.5"}, "emitted_light_eV": {"HSE06": 4.91, "DD-r²SCAN": 5.7, "HISS": 5.53, "r²SCAN": 5.22}, "its_width_at_0_K_eV": {"HSE06": 0.83, "DD-r²SCAN": 0.85, "HISS": 0.85, "r²SCAN": 0.68}, "absorbed_light_that_frees_the_carrier_eV": {"HSE06": 7.57, "DD-r²SCAN": 8.98, "HISS": 8.8, "r²SCAN": 6.84}, "doubts_on_the_cross_section": "In HSE06 the capture releases over three times its relaxation energy, where one vibration gives far too little, and other routes usually take over.", "direct_multiphonon_cross_section_at_300_K_cm²": {"HSE06": "under 1e-24", "DD-r²SCAN": "under 1e-24", "HISS": "under 1e-24", "r²SCAN": "under 1e-24"}, "in_HSE06": {"coupling_eV_per_u½Å": 0.013, "coupling_taken_at": "v_Al–v_O(-1)", "Sommerfeld_factor_at_300_K": 1.0}}, "hole_capture": {"reaction": "v_Al–v_O(-1) + h⁺ → v_Al–v_O(0)", "centre": "attractive", "energy_released_eV": {"HSE06": 1.65, "DD-r²SCAN": 2.73, "HISS": 2.19, "r²SCAN": 1.04}, "barrier_rests_on_an_extended_curve_in": "HSE06, DD-r²SCAN, HISS and r²SCAN", "barrier_on_the_curves_eV": {"DD-r²SCAN": "0.2 to 0.4, by where the extension begins", "HISS": 0.06, "r²SCAN": 0.04}, "Marcus's_barrier_eV": {"HSE06": 0.02, "DD-r²SCAN": 0.18, "HISS": 0.05, "r²SCAN": 0.02}, "emitted_light_eV": {"HSE06": 0.54, "DD-r²SCAN": 1.17, "HISS": 0.65, "r²SCAN": 0.31}, "absorbed_light_that_frees_the_carrier_eV": {"HSE06": 3.21, "DD-r²SCAN": 4.45, "HISS": 3.91, "r²SCAN": 1.93}, "doubts_on_the_cross_section": "An attractive centre often captures much faster through its hydrogen-like states.", "direct_multiphonon_cross_section_at_300_K_cm²": {"HSE06": 8.3e-16, "HISS": 1.6e-15, "r²SCAN": 1.3e-15}, "its_range_among_the_hybrids_in_decades": 0.3, "in_HSE06": {"coupling_eV_per_u½Å": 0.0076, "coupling_taken_at": "v_Al–v_O(0)", "Sommerfeld_factor_at_300_K": 15.0, "coefficient_at_300_K_cm³_per_s": 6.6e-09, "cross_section_cm²": {"150 K": 1.5e-15, "450 K": 6.5e-16}, "its_activation_energy_near_300_K_eV": -0.02}}, "agreement_between_methods": {"the_level_lies": {"in the gap's lower half": "HSE06, DD-r²SCAN, HISS and r²SCAN"}, "the_lower_barrier_on_the_curves_is": {"the hole's": "HSE06, HISS and r²SCAN"}, "the_electron's_capture_is": {"inverted": "HSE06, DD-r²SCAN, HISS and r²SCAN"}, "the_hole's_capture_is": {"inverted": "HSE06, DD-r²SCAN, HISS and r²SCAN"}, "range_of_λ_among_the_hybrids_as_percent_of_its_mean": 20}, "atoms_in_HSE06": {"orbital_that_takes_the_carrier": "By Löwdin's projections at x = 0.5 and one k-point, which can make like atoms differ, it has 64% on O2 (mostly p), 12% on O7 (mostly p) and 7% on O1 (mostly p), and 4% on the half of the atoms that is furthest from the defect.", "bonds_and_near_distances_that_change_most_Å_from_0_to_-1": ["Al4–O8 1.873 → 2.002", "Al5–O9 1.906 → 2.027", "O2–Al4 1.934 → 1.821", "Al5–O2 1.856 → 1.745", "O2–Al6 1.932 → 1.838", "O7–Al7 1.895 → 1.803", "O2–O1 3.158 → 3.103", "O4–O1 4.034 → 4.082", "O3–O2 4.088 → 4.041"], "shortest_distances_between_a_vacancy's_neighbours_Å": ["O–O 2.65 → 2.65 (2.53 in the perfect crystal)", "O–O 2.68 → 2.68 (2.53 in the perfect crystal)", "O–O 2.69 → 2.70 (2.53 in the perfect crystal)", "O–O 2.79 → 2.80 (2.62 in the perfect crystal)", "O–O 2.82 → 2.82 (2.62 in the perfect crystal)", "Al–Al 2.91 → 2.92 (2.65 in the perfect crystal)"], "columns": "atom | place at x = 0, in Å from the defect's middle | move to x = 1, in Å | moments at x = 0 and 1, in μB | Bader charges likewise", "nearest_atoms": ["O1 | 2.21 0.54 0.48 | 0.03 -0.01 0.00 | 0.02 0.00 | -1.69 -1.70", "O2 | -0.36 2.37 0.44 | 0.06 -0.07 0.04 | 0.73 0.00 | -1.05 -1.70", "O3 | 1.19 -0.65 -1.83 | 0.00 -0.01 0.00 | 0.00 0.00 | -1.71 -1.71", "O4 | -1.10 0.68 -1.82 | -0.01 -0.01 -0.03 | 0.01 0.00 | -1.70 -1.70", "O5 | 1.23 2.03 -1.86 | 0.00 -0.01 -0.01 | 0.01 0.00 | -1.70 -1.71", "Al1 | 0.61 -2.24 1.41 | 0.00 0.00 0.00 | 0.00 0.00 | 2.57 2.57", "Al2 | -2.05 -0.69 1.84 | 0.00 0.02 0.00 | 0.00 0.00 | 2.57 2.57", "Al3 | -2.00 -0.62 -1.07 | 0.00 0.01 0.00 | 0.00 0.00 | 2.57 2.57", "O6 | -2.55 -1.87 0.43 | 0.00 -0.01 0.01 | 0.00 0.00 | -1.73 -1.73", "Al4 | 0.52 3.36 -0.98 | -0.06 -0.11 0.09 | 0.01 0.00 | 2.59 2.59", "Al5 | -1.97 2.06 1.29 | 0.11 0.01 -0.08 | 0.01 0.00 | 2.59 2.59", "Al6 | 0.49 3.46 1.79 | -0.06 -0.02 -0.07 | 0.01 0.00 | 2.59 2.58", "O7 | -0.28 4.66 0.43 | 0.01 0.10 0.01 | 0.13 0.00 | -1.62 -1.72", "O8 | 1.39 4.82 -1.75 | 0.00 -0.02 0.01 | 0.00 0.00 | -1.73 -1.72", "O9 | -3.38 2.04 2.58 | 0.01 -0.01 -0.01 | 0.00 0.00 | -1.73 -1.73", "Al7 | 0.46 6.19 1.27 | 0.00 0.01 -0.01 | 0.01 0.00 | 2.59 2.59"]}, "curves_in_HSE06": {"columns": "x | Q in u½Å | the cell's energy in eV above its own minimum, of v_Al–v_O(0) | of v_Al–v_O(-1). Brackets mark a point that the curve leaves out, as one charge's electrons are changing their state there or before it, and a dash one that wasn't obtained.", "points": ["-1.55 | -2.28 | 2.607 | 7.283", "-1.15 | -1.69 | 1.405 | 5.219", "-0.76 | -1.12 | 0.606 | 3.537", "-0.38 | -0.57 | 0.152 | 2.212", "0.00 | 0.00 | 0.000 | 1.167", "0.25 | 0.37 | 0.061 | 0.661", "0.50 | 0.74 | 0.230 | 0.296", "0.75 | 1.10 | 0.463 | 0.075", "1.00 | 1.47 | 0.710 | 0.000", "1.34 | 1.98 | (1.031) | 0.144", "1.70 | 2.50 | – | 0.606", "2.06 | 3.02 | – | 1.407", "2.42 | 3.57 | – | 2.608"]}, "host_crystal": {"primitive_cell_Å": ["-4.7596 0.0000 0.0000", "2.3798 -4.1219 0.0000", "-2.3798 1.3740 4.3321"], "supercell_matrix": [[-2, -3, -1], [0, 2, -1], [3, 0, -1]], "nearest_image_Å": 12.7, "means_over_directions_in_r²SCAN": {"optical_permittivity": 3.1, "static_permittivity": 10.1, "mean_longitudinal_optical_phonon_meV": 108}, "masses_of_one_band_and_valley_in_HSE06": {"electron": {"density_of_states": 0.38, "harmonic_mean": 0.38}, "hole": {"density_of_states": 2.1, "harmonic_mean": 0.9}}}, "notes_on_the_results": {"notes_with_values_in_HSE06_unless_they_name_another_method": ["In DD-r²SCAN the range of the hole's barrier includes an extension from a point at which two orbitals seem to mix, which tends to be too high.", "In DD-r²SCAN and HISS the carrier changes its orbital on the defect between the minima. The curves keep to one orbital, so barriers beyond that change are less sure."]}, "run_times": ["HSE06 relaxation and search for lower electronic states in our DFT code, 3 runs (188 atoms): 17 to 28 s each on one H100.", "HSE06 in our DFT code: both charges' relaxations, the points of both curves, and the searches for lower electronic states (188 atoms): 178 s on one H100.", "HSE06 relaxation of the perfect supercell, and band edges in the primitive cell, in our DFT code (190 atoms): 22 s on one H200.", "HSE06 electron–phonon couplings with the band edges in our DFT code (188 atoms): 117 s on one H100.", "DD-r²SCAN in our DFT code: both charges' relaxations, the points of both curves, and the searches for lower electronic states (188 atoms): 181 s on one H100.", "DD-r²SCAN relaxation of the perfect supercell, and band edges in the primitive cell, in our DFT code (190 atoms): 14 s on one H200.", "HISS in our DFT code: both charges' relaxations, the points of both curves, and the searches for lower electronic states (188 atoms): 224 s on one H100.", "HISS relaxation of the perfect supercell, and band edges in the primitive cell, in our DFT code (190 atoms): 28 s on one H200.", "r²SCAN in our DFT code: both charges' relaxations, the points of both curves, and the searches for lower electronic states (188 atoms): 788 s on 32 vCPUs (AMD EPYC 9755).", "r²SCAN relaxation of the perfect supercell, and band edges in the primitive cell, in our DFT code (190 atoms): 12 s on 32 vCPUs (AMD EPYC)."]}